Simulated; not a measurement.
{"formula": "Mg6IrIn2", "space_group": "P-62m", "property": "electric field gradients and quadrupole couplings", "method": {"name": "r²SCAN", "program": "dft", "known_error": "These runs use's own PAW data, which differ from the ground state's."}, "notes": ["The gradients are for atoms at rest. Vzz is the tensor's principal value of largest size. A coupling is the size of eQVzz/h, for the isotope's tabulated quadrupole moment Q (Stone, IAEA, INDC(NDS)-0833, 2021). A site's number counts its element's sites in the structure's order.", "Spin–orbit coupling is left out, which can move the gradients at and beside Ir and In. In our tests it moved some heavy elements' by next to nothing, and Bi's in Bi₂Se₃ by over half."], "caution": "Some of these results are doubtful; see the notes after them.", "values": {"sites": {"Mg1": {"Vzz_1e21_V_per_m2": -0.8, "asymmetry": 0.58, "isotope": "25Mg", "quadrupole_coupling_size_MHz": 3.85, "highest_NQR_line_MHz": 1.09}, "Mg2": {"Vzz_1e21_V_per_m2": 1.12, "asymmetry": 0.15, "isotope": "25Mg", "quadrupole_coupling_size_MHz": 5.38, "highest_NQR_line_MHz": 1.61}, "Ir": {"Vzz_1e21_V_per_m2": 4.16, "asymmetry": 0.0, "Vzz_axis": "along c", "isotope": "191Ir", "quadrupole_coupling_size_MHz": 82.0, "highest_NQR_line_MHz": 41.0}, "In": {"Vzz_1e21_V_per_m2": 12.1, "asymmetry": 0.0, "isotope": "115In", "quadrupole_coupling_size_MHz": 226, "highest_NQR_line_MHz": 37.6}}}, "structure": {"cell": {"a": 8.126, "c": 3.249}, "sites": [["Mg", "3f", 0.3536, 0, 0], ["Mg", "3g", 0.741, 0, 0.5], ["Ir", "1a", 0, 0, 0], ["In", "2d", "1/3", "2/3", 0.5]], "relaxed_in": "r²SCAN", "starting_structure": "a guess, made by putting other elements into another crystal's structure, and relaxing or resizing it with learned potentials"}, "ground_state": {"method": "r²SCAN", "program": "dft", "energy_above_hull_meV_per_atom": 0, "magnetic_order": "none"}, "notes_on_the_results": {"notes": ["At Ir, a coarser mesh of k-points changes the gradient by 5%.", "By Löwdin's projections in the DFT code, Ir's d orbitals hold 8.76 electrons, and dxy + dx²−y² − (dxz + dyz)/2 − dz² is +0.14, with z along the axis of Vzz. These counts move charge from anions to cations, so they compare only between sites with like neighbours, and to about 0.03 electron. A positive imbalance makes Vzz more positive, but uneven p orbitals, which aren't counted, often outweigh it.", "The gradient at Ir is less sure than the known error says.", "At Mg1, Mg2 and In, a coarser mesh of k-points may change the gradient by up to a quarter, or by 0.04 × 10²¹ V/m² where it is small."]}, "run_times": {"this_property": ["r²SCAN single point with electric field gradients (9 atoms, 2,500 k-points): 84 s on 4 vCPUs (Intel Xeon).", "r²SCAN single point with electric field gradients on a coarser k-mesh as a check (9 atoms, 1,280 k-points): 81 s on 4 vCPUs (Intel Xeon).", "r²SCAN single point (9 atoms, 540 k-points): 28 s on 4 vCPUs (AMD EPYC).", "Together these used 13 vCPU-minutes."]}}